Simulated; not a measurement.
{"formula": "ScHf3Ru4", "space_group": "Pmmm", "property": "plasma frequency and Fermi velocity", "method": {"name": "r²SCAN", "program": "The DFT code and BoltzTraP2 26.3.1", "known_error": "In our tests on 28 metals, its plasma frequencies missed the measured ones by 13% in the median and were mostly too high, most of all in the magnets Fe and FeSn, at 1.7 and 2.6 times the measured."}, "notes": ["BoltzTraP2 interpolated the bands from 249 irreducible k-points. The sums over the Fermi surface are at 300 K, without spin–orbit coupling. The plasma frequency is Drude's, unscreened. All electrons are taken to have one mean free path λ, which isn't calculated. Correlations that make electrons heavier are left out."], "values": {"plasma_frequency_eV": 4.95, "rms_fermi_velocity_1e5_m_per_s": 8.44, "resistivity_times_mean_free_path_1e-16_ohm_m2": 17.5, "lowest_plasma_frequency_eV": 4.59, "highest_plasma_frequency_eV": 5.19, "resistivity_times_mean_free_path_along_best_axis_1e-16_ohm_m2": 15.3, "resistivity_times_mean_free_path_along_worst_axis_1e-16_ohm_m2": 21.3}, "structure": {"cell": {"a": 3.224, "b": 4.556, "c": 9.103}, "sites": [["Sc", "1a", 0, 0, 0], ["Hf", "1c", 0, 0, 0.5], ["Hf", "2r", 0, 0.5, 0.2464], ["Ru", "1f", 0.5, 0.5, 0], ["Ru", "1h", 0.5, 0.5, 0.5], ["Ru", "2s", 0.5, 0, 0.2538]], "relaxed_in": "r²SCAN", "starting_structure": "a calculated one from the Alexandria database"}, "ground_state": {"method": "r²SCAN", "program": "dft", "energy_above_hull_meV_per_atom": 0, "magnetic_order": "none"}, "notes_on_the_results": {"notes": ["The plasma frequency is 5.19 eV along a, 5.05 along b and 4.59 along c, with a root mean square of 4.95. On their own k-mesh, these sums have 0.22 states per eV and atom at the Fermi level.", "The resistivity times λ is 15.3 × 10⁻¹⁶ Ω m² along a, 16.8 along b and 21.3 along c, with a harmonic mean of 17.5."]}, "run_times": {"this_property": ["r²SCAN single point with band energies (8 atoms, 324 k-points, bands at 112 k-points): 26 s on 4 vCPUs (AMD EPYC).", "r²SCAN single point with band energies, 2 runs (8 atoms, 324 k-points): 10 s (bands at 249 k-points) and 15 s (bands at 320 k-points) on 16 vCPUs (AMD EPYC).", "BoltzTraP2, band interpolation and Boltzmann transport, 2 runs (8 atoms, 8 bands): 8 s (112 irreducible k-points) and 10 s (249 irreducible k-points) on 4 vCPUs (AMD EPYC).", "Together these used 9.6 vCPU-minutes."]}}